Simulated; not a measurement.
{"formula": "PtInF6", "space_group": "P-1", "property": "electric field gradients and quadrupole couplings", "method": {"name": "r²SCAN", "program": "dft", "known_error": "In our tests on 74 crystals, none a known magnet or with a U, 83 quadrupole couplings lay typically 10% from the measured ones, but small ones can be far off, and in four salts with nearly degenerate d orbitals Fe's Mössbauer splittings were mostly 1.6 to 3 times too large."}, "notes": ["The gradients are for atoms at rest. Vzz is the tensor's principal value of largest size. A coupling is the size of eQVzz/h, for the isotope's tabulated quadrupole moment Q (Stone, IAEA, INDC(NDS)-0833, 2021). A site's number counts its element's sites in the structure's order.", "Spin–orbit coupling is left out, which can move the gradients at and beside Pt and In. In our tests it moved some heavy elements' by next to nothing, and Bi's in Bi₂Se₃ by over half.", "The gradients are those of the magnetic state, whose order, uneven filling of the orbitals or slight distortion can give a site a gradient or an asymmetry that the structure's symmetry forbids. Where it makes a site's atoms differ, the largest is given. An NQR line leaves out the hyperfine field of that order, which would split it.", "The remaining notes are on the crystal's structure and ground state.", "With spin–orbit coupling a gap in r²SCAN is usually too narrow, so it needn't be nearer the real one than the gap without.", "The magnetic orders were compared without spin–orbit coupling, which is strong on Pt, and can change which is lowest.", "r²SCAN can choose the wrong magnetic order, or give one to a crystal that really has none."], "caution": "The crystal's structure or ground state is in some doubt; see the notes after the results.", "structure": {"cell": {"a": 5.022, "b": 5.111, "c": 5.601, "alpha": 89.51, "beta": 64.25, "gamma": 62.04}, "sites": [["Pt", "1a", 0, 0, 0], ["In", "1g", 0, 0.5, 0.5], ["F", "2i", 0.1462, 0.0969, 0.2463], ["F", "2i", 0.1668, 0.2333, 0.7544], ["F", "2i", 0.4807, 0.4216, 0.2618]], "relaxed_in": "r²SCAN", "starting_structure": "a calculated one from the Alexandria database"}, "values": {"sites": {"Pt": {"Vzz_1e21_V_per_m2": null}, "In": {"Vzz_1e21_V_per_m2": -12.4, "asymmetry": 0.07, "Vzz_axis": "towards a neighbouring F", "isotope": "115In", "quadrupole_coupling_size_MHz": 232, "highest_NQR_line_MHz": 38.7}, "F1": {"Vzz_1e21_V_per_m2": 19.2, "asymmetry": 0.28}, "F2": {"Vzz_1e21_V_per_m2": 18.8, "asymmetry": 0.29}, "F3": {"Vzz_1e21_V_per_m2": 13.7, "asymmetry": 0.39}}}, "ground_state": {"method": "r²SCAN", "program": "dft", "energy_above_hull_meV_per_atom": 71, "magnetic_order": "antiferromagnetic"}, "notes_on_the_results": {"notes": ["In 10²¹ V/m², Vzz comes out as −19.0 (asymmetry 0.03) at Pt. That isn't given as a value, since it's what is left of large parts that cancel, on which our codes have disagreed.", "By Löwdin's projections, In's p orbital along the axis of Vzz holds 0.32 electrons, and the two across it 0.31 each on average. These counts move charge from anions to cations, so they compare only between sites with like neighbours, and to about 0.03 electron. In our tests an imbalance of under 0.2 electron followed the gradient poorly.", "The remaining notes are on the crystal's structure and ground state.", "Without a U, the gap in r²SCAN of a compound with moments on an open d shell can be several times too narrow."]}, "run_times": {"this_property": ["r²SCAN single point with electric field gradients (16 atoms, 192 k-points, spin-polarised): 33 s on 16 vCPUs (AMD EPYC).", "r²SCAN single point (16 atoms, 192 k-points, spin-polarised): 53 s on 16 vCPUs (AMD EPYC).", "Together these used 23 vCPU-minutes."]}}